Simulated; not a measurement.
{"formula": "Ti3CNS", "space_group": "P-3m1", "property": "plasma frequency and Fermi velocity", "method": {"name": "r²SCAN", "program": "The DFT code and BoltzTraP2 26.3.1", "known_error": "In our tests on 28 metals, its plasma frequencies missed the measured ones by 13% in the median and were mostly too high, most of all in the magnets Fe and FeSn, at 1.7 and 2.6 times the measured."}, "notes": ["BoltzTraP2 interpolated the bands from 423 irreducible k-points. The sums over the Fermi surface are at 300 K, without spin–orbit coupling. The plasma frequency is Drude's, unscreened. All electrons are taken to have one mean free path λ, which isn't calculated. Correlations that make electrons heavier are left out."], "structure": {"cell": {"a": 3.127, "c": 16.164}, "sites": [["Ti", "1a", 0, 0, 0], ["Ti", "1b", 0, 0, 0.5], ["Ti", "2d", "1/3", "2/3", 0.1431], ["Ti", "2d", "1/3", "2/3", 0.3556], ["C", "2d", "1/3", "2/3", 0.5785], ["N", "2d", "1/3", "2/3", 0.9263], ["S", "2c", 0, 0, 0.2474]], "relaxed_in": "r²SCAN", "starting_structure": "a calculated one from the Open Quantum Materials Database"}, "values": {"plasma_frequency_eV": 2.84, "rms_fermi_velocity_1e5_m_per_s": 3.05, "resistivity_times_mean_free_path_1e-16_ohm_m2": 20.5, "lowest_plasma_frequency_eV": 2.71, "highest_plasma_frequency_eV": 3.1, "resistivity_times_mean_free_path_along_best_axis_1e-16_ohm_m2": 18.3, "resistivity_times_mean_free_path_along_worst_axis_1e-16_ohm_m2": 21.8}, "ground_state": {"method": "r²SCAN", "program": "dft", "energy_above_hull_meV_per_atom": 83, "magnetic_order": "none"}, "notes_on_the_results": {"notes": ["The plasma frequency is 2.71 eV in the ab plane and 3.10 along c, with a root mean square of 2.84. On their own k-mesh, these sums have 0.38 states per eV and atom at the Fermi level.", "The resistivity times λ is 21.8 × 10⁻¹⁶ Ω m² in the ab plane and 18.3 along c, with a harmonic mean of 20.5."]}, "run_times": {"this_property": ["r²SCAN single point with band energies (12 atoms, 441 k-points, bands at 61 k-points): 38 s on 4 vCPUs (Intel Xeon).", "r²SCAN single point with band energies, 4 runs (12 atoms, 441 k-points): from 9 s (bands at 181 k-points) to 27 s (bands at 320 k-points) on 16 vCPUs (Intel Xeon), summing to 81 s.", "BoltzTraP2, band interpolation and Boltzmann transport, 3 runs (12 atoms): from 4 s (7 bands, 61 irreducible k-points) to 5 s (8 bands, 423 irreducible k-points) on 4 vCPUs (AMD EPYC), summing to 13 s.", "Together these used 25 vCPU-minutes."]}}